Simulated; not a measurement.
{"material": "amorphous SiO₂/largely crystalline HfO₂ with an oxide layer of 75% Sr and 25% Ga", "family": "dipole layers between amorphous silica and largely crystalline hafnia", "design": {"dopant": "Sr", "codopant": "Ga", "share": 25}, "added_cations_1e14_per_cm2": {"Ga": 1.81, "Sr": 5.44}, "method": "Learned potentials made this structure. NEP89 quenched the two films, and PET-MAD relaxed them, and then, with every mass set to 25 u, melted the middle of the stack at 5000 K, held it at 3200 K for 4.5 ps, cooled it to 1400 K in 9 ps and then to 100 K, and relaxed it. r²SCAN at 500 eV (PAW, Γ point, dipole correction) then relaxed it for up to 12 steps, towards 0.12 eV/Å. Atoms tagged 0 stayed where the potentials put them, and those tagged 2 moved as one body. The undoped stacks' and crystalline oxides' values were calculated beforehand in the DFT code, with the same PAW files. A threshold shift is the vacuum step of a blank, which is the same stack with a layer of HfO₂, less this stack's.", "check_against_measurements": "This method missed its check: for six elements, differences between mean shifts were 0.32 V off, where 0.25 was allowed and predicting no change gives 0.44. That supports a large change's direction, and not its size. The other quantities are unchecked. No measured shift was compared for Ga. Measured with Sr alone, in other stacks: the most negative of five caps of unknown dose (Kirsch et al., Applied Physics Letters, 2008), whose shifts were 0.25 to 0.6 V in size (Sivasubramani et al., VLSI Symposium 2007).", "limits": "There is no silicon channel, gate metal or fixed charge, and the layer was put at the interface by hand. The potentials have no explicit long-range electrostatics. PET-MAD's energies favour large dipoles more than r²SCAN's do, so it probably exaggerates differences between layers. The slab's free faces can set its gap. The melt's height is fixed by an assumed volume for each oxide, which the added thickness mostly repeats.", "note": "This is one small glass. Its step scatters from glass to glass by 0.6 to 1.2 V, depending on the layer, so only the mean of many is a prediction. A state's shares are as the DFT code divides it among the atoms, and another division would give other shares.", "zero_of_the_shifts": "The blank only adds HfO₂ to HfO₂, which should shift nothing, yet its vacuum step lies 0.26 ± 0.05 V from that of the stack with no layer, for an unknown cause. So the zero of these shifts is unsure by about that much, and those from the blank were mostly more negative than the measured ones.", "threshold_shift_of_all_cells_V": {"mean": -0.777, "standard_error": 0.074, "cells": 128, "mean_from_the_stack_with_no_layer": -0.512}, "r2SCAN": {"vacuum_step_hafnia_less_silica_eV": 0.001, "slab_gap_eV": 4.374, "highest_filled_state_shares": {"Si": 0.0, "O": 0.96, "Hf": 0.04, "Sr": 0.0, "Ga": 0.0}, "lowest_empty_state_shares": {"Si": 0.2, "O": 0.7, "Hf": 0.02, "Sr": 0.08, "Ga": 0.01}, "threshold_shift_V": -1.779, "largest_force_left_eV_per_angstrom": 0.059, "dopants": {"Ga": {"effective_coordination_number": 3.88, "oxygen_bond_angstrom": 1.836, "share_of_its_oxygens_on_Si": 0.29, "share_of_its_oxygens_on_Hf": 0.57}, "Sr": {"effective_coordination_number": 4.62, "oxygen_bond_angstrom": 2.503, "share_of_its_oxygens_on_Si": 0.58, "share_of_its_oxygens_on_Hf": 0.42}}, "Si_O_Si_bridges": 42, "oxygens_on_one_Si": 12, "O_O_bonds": 0}, "structure_from_the_learned_potentials": {"cell_angstrom": [10.5, 10.5, 29.0], "elements": "Si O O Si O O O O O O O O O O Si O O O O Si O Si O Si O O O Si O O Si O Si Si O O O O O Si O O Si Si Si Si Si O O O O O O Si Si O O O Si Si Si Si O O O O O O Si Si O O O O O Hf O O Hf Hf O O O Hf Hf O Hf O Hf O O Hf O O O O O O O O O O Hf Hf O Hf O Hf Hf Hf O O Hf O O O O O O O O Hf O O O O O O Hf O O Hf O Hf Hf O Hf O Hf Hf Hf O O O O Sr O O O O Sr O Ga O O Sr Ga Sr O Sr Sr", "tags": "01100000110010110111111101010010011001101110101111100110110000110000011012222112121222122211122222122121112111112111221112112121122211112221212211111111111111111", "positions_angstrom": [[5.218, 5.362, 8.055], [1.156, 5.91, 11.856], [7.816, 3.946, 9.166], [4.324, 3.213, 6.167], [1.137, 1.319, 5.982], [6.629, 0.207, 6.185], [0.399, 10.289, 8.137], [4.559, 6.758, 7.496], [1.251, 4.715, 9.574], [4.394, 4.966, 15.735], [2.836, 3.386, 5.525], [2.194, 7.564, 6.712], [0.731, 7.568, 9.798], [7.838, 1.337, 8.302], [1.032, 3.119, 9.273], [9.505, 5.619, 10.332], [4.456, 1.588, 6.295], [8.977, 9.223, 9.671], [7.52, 6.593, 9.087], [1.563, 2.134, 13.407], [5.03, 5.402, 9.646], [4.33, 9.86, 9.538], [3.44, 0.247, 10.477], [6.921, 2.882, 12.219], [0.028, 6.51, 5.564], [0.778, 10.036, 10.525], [10.154, 7.907, 7.718], [0.609, 6.048, 10.32], [5.563, 3.87, 5.29], [4.366, 4.037, 7.589], [1.899, 0.609, 10.89], [4.326, 9.26, 6.344], [7.028, 4.199, 5.992], [8.549, 5.409, 8.967], [2.136, 5.25, 14.211], [3.38, 8.829, 8.708], [7.637, 2.713, 6.201], [5.473, 9.067, 10.404], [7.606, 5.534, 15.363], [1.472, 2.885, 6.261], [5.84, 6.81, 11.763], [8.213, 3.474, 13.101], [5.686, 8.462, 11.983], [0.607, 7.782, 6.394], [2.262, 4.983, 12.651], [0.201, 0.11, 6.515], [9.06, 2.662, 14.249], [6.294, 4.306, 11.657], [1.892, 0.798, 12.516], [5.852, 2.068, 17.737], [7.095, 8.891, 12.586], [1.792, 2.91, 7.853], [9.182, 0.542, 6.204], [5.165, 5.406, 11.256], [8.346, 2.458, 9.446], [9.522, 5.233, 7.614], [5.927, 2.063, 13.108], [1.75, 2.095, 10.255], [10.381, 8.952, 8.95], [7.81, 1.194, 6.7], [5.103, 0.162, 6.737], [3.623, 8.076, 7.283], [9.963, 2.596, 9.313], [7.724, 2.053, 10.927], [5.194, 0.178, 8.344], [0.514, 9.245, 5.68], [6.644, 5.122, 7.287], [0.252, 3.848, 5.788], [9.777, 5.136, 6.026], [9.072, 5.199, 16.05], [3.739, 5.247, 11.976], [8.309, 4.967, 5.305], [0.248, 10.103, 19.843], [5.512, 8.535, 21.885], [5.513, 5.816, 21.7], [2.015, 7.071, 23.282], [2.014, 5.817, 21.7], [0.276, 4.596, 20.025], [6.986, 8.565, 18.429], [5.51, 1.815, 23.274], [7.316, 4.494, 20.035], [3.76, 0.522, 23.638], [3.785, 9.918, 20.013], [7.261, 9.653, 22.171], [0.262, 4.408, 22.188], [2.009, 3.29, 21.892], [2.652, 5.999, 15.951], [7.258, 2.962, 23.708], [9.008, 1.815, 23.276], [9.011, 3.294, 21.895], [3.689, 2.026, 19.558], [2.181, 0.674, 19.62], [10.417, 9.245, 16.112], [7.26, 8.217, 23.704], [2.005, 0.567, 21.687], [9.015, 5.821, 21.707], [9.008, 0.568, 21.688], [2.013, 8.537, 21.884], [4.27, 7.481, 15.833], [0.259, 2.962, 23.71], [5.51, 0.564, 21.686], [2.222, 2.081, 14.852], [3.761, 4.405, 22.181], [3.755, 8.913, 17.394], [9.559, 3.75, 15.386], [5.588, 5.749, 19.57], [3.763, 8.219, 23.703], [2.066, 3.994, 19.201], [5.882, 6.158, 16.361], [9.13, 5.774, 19.551], [6.111, 4.837, 17.848], [3.844, 4.74, 19.992], [5.512, 7.069, 23.283], [2.018, 7.778, 14.63], [2.075, 4.712, 17.426], [2.103, 7.626, 17.426], [7.258, 0.521, 23.643], [3.765, 5.774, 23.655], [7.164, 9.864, 20.072], [8.834, 4.862, 17.665], [2.078, 10.15, 17.876], [3.762, 9.654, 22.167], [5.468, 9.905, 18.042], [8.981, 1.936, 18.116], [7.262, 5.774, 23.661], [1.956, 3.41, 12.487], [9.012, 8.54, 21.893], [8.754, 9.59, 18.096], [7.368, 3.135, 18.375], [5.512, 3.289, 21.889], [0.27, 5.774, 23.664], [2.008, 1.815, 23.275], [7.012, 7.897, 16.554], [5.378, 0.903, 19.481], [0.438, 8.775, 17.976], [7.362, 6.975, 19.577], [0.263, 9.655, 22.169], [0.257, 0.52, 23.644], [9.014, 7.072, 23.289], [8.815, 0.535, 19.536], [7.261, 4.408, 22.186], [10.134, 7.272, 18.947], [3.759, 2.963, 23.704], [0.266, 8.218, 23.703], [10.415, 2.08, 13.526], [9.265, 10.098, 11.902], [1.226, 2.239, 18.792], [7.179, 1.86, 19.925], [8.414, 1.396, 14.945], [4.378, 8.763, 12.856], [0.439, 1.647, 16.535], [10.217, 6.304, 15.761], [0.221, 7.905, 14.837], [3.876, 10.027, 15.706], [9.515, 8.244, 13.551], [8.008, 9.555, 15.149], [3.573, 8.727, 14.458], [8.271, 6.36, 12.601], [5.05, 7.254, 18.307], [4.643, 2.177, 15.299], [7.183, 8.681, 8.425]]}, "structure_after_r2SCAN": {"cell_angstrom": [10.5, 10.5, 29.0], "elements": "Si O O Si O O O O O O O O O O Si O O O O Si O Si O Si O O O Si O O Si O Si Si O O O O O Si O O Si Si Si Si Si O O O O O O Si Si O O O Si Si Si Si O O O O O O Si Si O O O O O Hf O O Hf Hf O O O Hf Hf O Hf O Hf O O Hf O O O O O O O O O O Hf Hf O Hf O Hf Hf Hf O O Hf O O O O O O O O Hf O O O O O O Hf O O Hf O Hf Hf O Hf O Hf Hf Hf O O O O Sr O O O O Sr O Ga O O Sr Ga Sr O Sr Sr", "tags": "01100000110010110111111101010010011001101110101111100110110000110000011012222112121222122211122222122121112111112111221112112121122211112221212211111111111111111", "positions_angstrom": [[5.218, 5.362, 8.055], [1.191, 5.933, 11.811], [7.819, 3.96, 9.15], [4.324, 3.213, 6.167], [1.137, 1.319, 5.982], [6.629, 0.207, 6.185], [0.399, 10.289, 8.137], [4.559, 6.758, 7.496], [1.268, 4.712, 9.551], [4.691, 5.22, 15.351], [2.836, 3.386, 5.525], [2.194, 7.564, 6.712], [0.737, 7.568, 9.764], [7.838, 1.337, 8.302], [1.043, 3.119, 9.267], [9.53, 5.619, 10.308], [4.456, 1.588, 6.295], [8.974, 9.238, 9.645], [7.553, 6.618, 9.054], [1.77, 2.236, 13.234], [5.067, 5.432, 9.636], [4.37, 9.833, 9.516], [3.506, 0.25, 10.443], [7.041, 2.934, 12.164], [0.028, 6.51, 5.564], [0.837, 10.012, 10.499], [10.154, 7.907, 7.718], [0.628, 6.049, 10.285], [5.563, 3.87, 5.29], [4.366, 4.037, 7.589], [1.961, 0.583, 10.848], [4.326, 9.26, 6.344], [7.028, 4.199, 5.992], [8.56, 5.419, 8.963], [2.187, 5.287, 14.134], [3.38, 8.829, 8.708], [7.637, 2.713, 6.201], [5.573, 9.031, 10.273], [7.898, 5.741, 15.02], [1.472, 2.885, 6.261], [6.007, 6.842, 11.716], [8.366, 3.604, 12.914], [5.836, 8.498, 11.856], [0.607, 7.782, 6.394], [2.366, 5.069, 12.577], [0.201, 0.11, 6.515], [9.305, 2.88, 14.045], [6.285, 4.282, 11.612], [2.029, 0.819, 12.459], [6.176, 2.29, 17.418], [7.239, 8.954, 12.442], [1.792, 2.91, 7.853], [9.182, 0.542, 6.204], [5.257, 5.468, 11.237], [8.366, 2.478, 9.406], [9.522, 5.233, 7.614], [6.153, 2.048, 13.094], [1.744, 2.061, 10.22], [10.381, 8.952, 8.95], [7.81, 1.194, 6.7], [5.103, 0.162, 6.737], [3.623, 8.076, 7.283], [9.975, 2.612, 9.263], [7.791, 2.056, 10.886], [5.194, 0.178, 8.344], [0.514, 9.245, 5.68], [6.644, 5.122, 7.287], [0.252, 3.848, 5.788], [9.777, 5.136, 6.026], [9.356, 5.444, 15.748], [3.822, 5.463, 11.95], [8.309, 4.967, 5.305], [0.582, 10.312, 19.502], [5.872, 8.758, 21.536], [5.873, 6.038, 21.352], [2.375, 7.293, 22.933], [2.374, 6.039, 21.352], [0.618, 4.812, 19.689], [7.34, 8.762, 18.126], [5.87, 2.038, 22.925], [7.661, 4.702, 19.689], [4.12, 0.744, 23.29], [4.134, 10.099, 19.604], [7.621, 9.875, 21.822], [0.622, 4.63, 21.839], [2.369, 3.513, 21.543], [2.959, 6.212, 15.69], [7.618, 3.185, 23.359], [9.369, 2.038, 22.927], [9.372, 3.516, 21.546], [4.041, 2.226, 19.237], [2.517, 0.899, 19.284], [10.791, 9.501, 15.796], [7.621, 8.439, 23.355], [2.365, 0.789, 21.338], [9.376, 6.044, 21.358], [9.368, 0.791, 21.338], [2.374, 8.76, 21.535], [4.583, 7.728, 15.602], [0.62, 3.184, 23.361], [5.87, 0.787, 21.337], [2.437, 2.225, 14.669], [4.122, 4.628, 21.832], [4.088, 9.144, 17.199], [9.874, 4.026, 15.07], [5.934, 5.967, 19.243], [4.123, 8.441, 23.354], [2.423, 4.198, 18.929], [6.182, 6.369, 16.037], [9.472, 5.985, 19.221], [6.421, 5.056, 17.506], [4.21, 4.946, 19.669], [5.873, 7.291, 22.934], [2.303, 7.892, 14.34], [2.446, 4.96, 17.186], [2.429, 7.845, 17.156], [7.618, 0.743, 23.294], [4.125, 5.996, 23.306], [7.515, 10.082, 19.735], [9.123, 5.083, 17.343], [2.392, 10.376, 17.558], [4.123, 9.876, 21.818], [5.87, 10.129, 17.677], [9.329, 2.189, 17.825], [7.623, 5.996, 23.312], [2.227, 3.483, 12.303], [9.373, 8.762, 21.544], [9.077, 9.839, 17.732], [7.699, 3.356, 18.045], [5.872, 3.512, 21.54], [0.63, 5.997, 23.315], [2.368, 2.038, 22.926], [7.368, 8.053, 16.27], [5.737, 1.113, 19.133], [0.778, 8.99, 17.658], [7.706, 7.179, 19.27], [0.624, 9.878, 21.82], [0.617, 0.743, 23.295], [9.375, 7.294, 22.94], [9.152, 0.761, 19.2], [7.622, 4.63, 21.837], [10.44, 7.499, 18.617], [4.12, 3.185, 23.355], [0.627, 8.44, 23.354], [10.617, 2.269, 13.278], [9.269, 10.299, 11.769], [1.572, 2.456, 18.472], [7.516, 2.078, 19.589], [8.697, 1.657, 14.841], [4.513, 8.885, 12.642], [0.706, 1.793, 16.276], [10.449, 6.596, 15.505], [0.515, 8.132, 14.536], [4.143, 10.253, 15.488], [9.739, 8.504, 13.336], [8.343, 9.814, 15.039], [3.8, 8.946, 14.277], [8.461, 6.593, 12.551], [5.383, 7.495, 18.042], [4.86, 2.278, 15.166], [7.228, 8.684, 8.332]]}, "run_times": ["melt and quench of 2 cells with the learned potential PET-MAD, 64 runs (161 atoms): 2,079 to 7,228 s each on 4 vCPUs (AMD EPYC, Intel Xeon).", "r²SCAN relaxation, 128 runs (161 atoms): 100 to 903 s each on 16 vCPUs (AMD EPYC, Intel Xeon).", "HSE06 single point, 4 runs (161 atoms): 386 to 603 s each on 16 vCPUs (AMD EPYC)."]}